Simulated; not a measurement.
{"formula": "LaV3O9", "space_group": "P2_1/m", "property": "a calculation that gave no result", "of": {"calculation": "a search for hops in a learned potential", "settings": {"ion": "O", "by": "vacancy"}}, "method": {"name": "a search for hops in a learned potential, for the crystal as relaxed in r²SCAN", "program": "UPET 0.3.1, and the DFT code"}, "notes": ["The remaining notes are on the crystal's structure and ground state.", "In our tests on thirteen oxides of pentavalent V, the gap in r²SCAN was from 13% narrower than the measured one to 30% wider, and more often wider."], "structure": {"cell": {"a": 4.974, "b": 9.489, "c": 7.44, "beta": 100.25}, "sites": [["La", "2e", 0.0784, 0.25, 0.0009], ["V", "2e", 0.7358, 0.25, 0.3487], ["V", "4f", 0.4441, 0.5725, 0.3011], ["O", "2e", 0.0654, 0.25, 0.3532], ["O", "2e", 0.6141, 0.25, 0.125], ["O", "2e", 0.7165, 0.25, 0.723], ["O", "4f", 0.2227, 0.0089, 0.1442], ["O", "4f", 0.2817, 0.1096, 0.7815], ["O", "4f", 0.3883, 0.5926, 0.5598]], "relaxed_in": "r²SCAN", "starting_structure": "a calculated one from the Materials Project"}, "ground_state": {"method": "r²SCAN", "program": "dft", "energy_above_hull_meV_per_atom": 14, "magnetic_order": "none"}, "notes_on_the_results": {"notes": ["No barrier is given for O by vacancies, since the search in the learned potential failed to reach the saddle of a hop that may decide the barrier, and a second search, in PET-OMat, gave no sound path either. So DFT had no sound path to calculate. The search ran in the learned potential PET-MAD, in a supercell of 78 atoms that repeats every 9.5 Å, with the crystal's lattice held. The vacancy and its saddles were then relaxed again in a cell of 312 atoms (17.6 Å), whose energies are given. The potential has no notion of charge. The vacancy is split, with one O between two empty sites, O5 and O5, that lie 2.66 Å apart (that O has 2 V at 1.88 Å and 1 La at 2.56 Å). It is 0.14 eV higher at O1 (1 atom of V has moved 1.2 Å); 0.14 eV higher at O2; 0.14 eV higher when split, with one O between two empty sites, O2 and O5, that lie 5.56 Å apart (that O has 2 V at 1.78 to 1.92 Å and 7 O at 2.56 to 2.94 Å, and 1 atom of V has moved 1.2 Å); and 0.29 eV higher at O5. A plain vacancy at O6 isn't stable. Energies are counted from the vacancy's lowest form. The vacancy's lowest hops are one from the split form on O5/O5 to O5, of 1.39 Å, with its saddle at 0.75 eV; one from O5 to O4, of 2.68 Å, at 1.03 eV; one from the split form on O5/O5 to O4, in which 2 atoms move together, by 2.68 and 1.39 Å, at 1.03 eV; one from O5 to the split form on O3/O6, in which 2 atoms move, but not in step, by 2.64 and 1.73 Å, at 1.03 eV (1.33 in the smaller cell); one from O5 to the split form on O3/O6, in which 2 atoms move together, by 2.64 and 1.73 Å, at 1.04 eV (1.34 in the smaller cell). Of 80 candidate hops, 46 were followed to a saddle. As the potential relaxes them, without DFT, the hops that it followed to a saddle cross the crystal along b at 1.05 eV, which fails a check and may be far off. That figure doesn't count as a value. Halfway along, and roughly relaxed by the potential in the smaller cell, 2 hops whose saddles weren't reached lie at 0.61 eV and 1.34 eV. The search broke down there, so that is no result. One of their bands had its highest image at 21.66 eV when given up, which is no result either. The search was then repeated with PET-OMat as the potential. As the potential relaxes them, without DFT, the hops that it followed to a saddle cross the crystal along a at 1.26 eV, which is at best an upper limit. That figure doesn't count as a value. Halfway along, and roughly relaxed by the potential in the smaller cell, 2 hops whose saddles weren't reached lie at 1.10 eV and 1.11 eV. The search broke down there, so that is no result. One of their bands had its highest image at 6.67 eV when given up, which is no result either. Every barrier, place, length and energy here, but the perfect crystal's, comes from structures that the learned potential relaxed and DFT didn't. Fixed settings of the search for hops, unless a run says otherwise: BFGS relaxes the defect's forms to 0.015 eV/Å or for 150 steps, whichever comes first. Each hop is first relaxed halfway along, in up to 5 of the roomiest ways past the atoms in between. Only hops that may bear on a barrier, and a few more, get a band, by one of those ways. Another way gets one only if its middle lies below that band's top, so a lower way can be missed. A band starts with 5 to 9 images between its ends, and has springs of 1 eV/Å² and the improved tangent. FIRE moves it to 0.3 eV/Å or for 25 steps, and then, with its top image climbing and looser limits for the others, to 0.04 eV/Å or for 80 steps. A band that passes a resting place is split there. A top image that hasn't settled is then moved on its own, by BFGS. A hop is given up if its ends relax to other places, if over 0.12 eV/Å is left on its top image, or if an atom jumps over 2.2 Å between images. In a larger cell BFGS relaxes each form and saddle to 0.01 eV/Å or for 110 steps, with a saddle kept from moving along its band. Any band still running 120 minutes into the search is stopped, and so is any relaxation at 180 minutes. Within one search, any second potential only recalculates the energies, with no atom moved, and its figures aren't given here."]}, "run_times": {"this_calculation": ["The learned potential PET-MAD, relaxations and nudged elastic bands for a vacancy's hops, then single points of the smaller cell in PET-OMat (77 atoms, at least 46 paths, minima and saddles relaxed again with 311 atoms): 2.2 h on 16 vCPUs (AMD EPYC).", "The learned potential PET-OMat, relaxations and nudged elastic bands for a vacancy's hops, then single points of the smaller cell in PET-MAD (77 atoms, at least 15 paths, minima and saddles relaxed again with 311 atoms): 45 min on 16 vCPUs (Intel Xeon).", "Together these used 47 vCPU-hours."]}}